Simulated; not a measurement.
{"formula": "SrCrCmZrO6", "space_group": "R3m", "property": "magnetic ground state among collinear orders", "method": {"name": "r²SCAN+U (U = 1 eV on Cr)", "program": "dft", "known_error": "On oxides and halides with a U in our tests, it told rightly whether a magnet has a net moment or is an antiferromagnet in 158 of 184, missed measured ordered moments by 0.3 μB on average, and gave an order to 10 of 11 that really have none."}, "notes": ["The moments are spins alone, and a site's is that within a sphere whose radius is about 0.4 of its atom's shortest bond.", "The values with spin–orbit coupling rest on a further run, with no atom moved and the spins started along c. All the others leave it out.", "Nearly all the compounds of Cm from which the hull is built are copies of like elements' compounds, so a missing competing phase is likelier than usual.", "In our tests on oxides, the gap in r²SCAN with a U missed measured ones by 0.5 eV on average, and was about as often too wide as too narrow.", "With spin–orbit coupling a gap in r²SCAN+U is usually too narrow, so it needn't be nearer the real one than the gap without."], "caution": "Some of these results are doubtful; see the notes after them.", "structure": {"cell": {"a": 5.608, "c": 14.257}, "sites": [["Sr", "3a", 0, 0, 0], ["Cr", "3a", 0, 0, 0.2401], ["Cm", "3a", 0, 0, 0.5231], ["Zr", "3a", 0, 0, 0.7467], ["O", "9b", 0.1711, 0.8289, 0.314], ["O", "9b", 0.1723, 0.8277, 0.8248]], "relaxed_in": "r²SCAN+U (U = 1 eV on Cr)", "starting_structure": "a guess, made by putting other elements into another crystal's structure, with its cell estimated from like compounds, by learned potentials and a fit to DFT's volumes"}, "values": {"magnetic_order": "antiferromagnetic", "kind_of_order_is_decided_in_this_method": true, "net_moment_μB_per_formula_unit": 0.0, "site_moments_μB": {"Cr": [2.36, -2.36], "Cm": [6.43, -6.43]}, "with_spin_orbit": {"sizes_of_spin_moments_μB": {"Cr": 2.36, "Cm": 6.26}}, "without_it_on_the_same_k_points": {"sizes_of_spin_moments_μB": {"Cr": 2.36, "Cm": 6.43}}, "list_of_orders_from_another_structure_or_filling": [{"order": "the ground state's order (spins opposed in 3/4 of the Cm–Cr pairs at 3.45 Å and half of the Cm–Cm pairs at 5.64 Å)", "energy_meV_per_magnetic_atom": -18.5}, {"order": "spins opposed in half of the Cm–Cr pairs at 3.45 Å and 2/3 of the Cm–Cm pairs at 5.64 Å", "energy_meV_per_magnetic_atom": -17.2}, {"order": "spins opposed in half of the Cm–Cr pairs at 3.45 Å and none of the Cm–Cm pairs at 5.64 Å", "energy_meV_per_magnetic_atom": -16.8}, {"order": "Cm opposed to Cr (spins opposed in all of the Cm–Cr pairs at 3.45 Å and none of the Cm–Cm pairs at 5.64 Å)", "energy_meV_per_magnetic_atom": -13.7}, {"order": "parallel spins", "energy_meV_per_magnetic_atom": 0}]}, "ground_state": {"method": "r²SCAN+U", "program": "dft", "energy_above_hull_meV_per_atom": 117}, "notes_on_the_results": {"notes": ["By their coarse meshes of k-points, the list's energies can be several meV off.", "The runs in the list of orders had another structure, spin state or filling of the orbitals than the ground state, so their energies don't measure the coupling of its spins.", "The crystal's relaxation began in space group F-43m with 10 atoms in the primitive cell, and didn't keep that symmetry.", "Spins are opposed in all of the Cm–Cr pairs at 3.32 Å and in none at 4.04 Å. The pairs that O bridges at over 140° are Cm–O–Cm at 5.61 Å (162°), all parallel.", "This is the lowest state found from six collinear starts. The list's distances and energies, per Cr or Cm atom, are from rougher runs with fewer k-points, on the structure to which parallel spins first relaxed. With the two compared states relaxed and with the full k-points, this state lies 16.8 meV per Cr or Cm atom below parallel spins. The list leaves out further states, from −12.3 up.", "Parallel spins gain 139 meV per Cr or Cm atom by a distortion that changes the crystal's symmetry, to which an opposed order led, and the comparison allows for that."]}}